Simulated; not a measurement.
{"formula": "LaAgOTe", "space_group": "P4/nmm", "property": "point defect", "of": {"defect": "interstitial H"}, "method": {"name": "r²SCAN supercell at one k-point, searched from several starting structures in PBEsol, corrected for its size, and set against HSE06's band edges", "program": "VASP 6.6.1, with our DFT code for the band edges and the permittivity, and pydefect 0.10.1 for the correction", "known_error": "Hydrogen's levels were 0.07 eV from measured ones on average in eight semiconductors; formation energies were 0.5 eV off for Schottky and Frenkel pairs, nearly all in halides, and a like calculation of neutral oxygen vacancies was 0.8 eV off."}, "notes": ["Charges from +1 to −1 were calculated, in a supercell of 48 atoms whose images lie 9.5 Å apart. There, at one mean-value k-point, away from Γ, VASP relaxed eleven defect structures with PBEsol, and then, with r²SCAN, the best at each charge that the defect held. A relaxation stops, often at its first step in the second functional, once it is predicted to gain under 4 meV more in the first or 8 meV in the second, and that gain is counted. One that runs out of steps may have up to 50 meV left. The size correction (after Kumagai and Oba) uses a static permittivity of 17 to 21 by axis.", "H₂ is taken as no richer than at 1000 K and 1 bar, and all else is at 0 K. Steam and hydrogen's other gaseous compounds are counted only as solids at 0 K, so in a crystal that hydrogen reduces easily the true formation energy is higher.", "Only its likeliest places were calculated, so a lower one may have been missed. Only the nearest neighbours are listed, so longer bonds may be left out.", "The remaining notes are on the crystal's structure and ground state.", "r²SCAN puts Cu's and Ag's filled d levels too high, so such a compound's gap is typically 0.6 to 1.1 eV too narrow, and can close.", "With spin–orbit coupling a gap in r²SCAN is usually too narrow, so it needn't be nearer the real one than the gap without."], "caution": "Some of these results are doubtful; see the notes after them.", "structure": {"origin_choice": 2, "cell": {"a": 4.236, "c": 9.983}, "sites": [["Ag", "2a", 0.75, 0.25, 0], ["La", "2c", 0.25, 0.25, 0.3838], ["O", "2b", 0.75, 0.25, 0.5], ["Te", "2c", 0.25, 0.25, 0.802]], "relaxed_in": "r²SCAN", "starting_structure": "a calculated one, made by putting other elements into a structure from the Materials Project or the Crystallography Open Database and relaxing it with the learned potential PET-OMat"}, "values": {"host_band_gap_eV": 2.4, "stable_charges": [1, -1], "further_charges_may_be_stable": true, "transition_levels": [{"charges": "+1/-1", "above_valence_band_eV": 1.04, "below_conduction_band_eV": 1.35}], "formation_energy_with_fermi_level_at_valence_band_top_eV": {"+1": 1.04, "-1": 3.12}, "formation_energy_with_fermi_level_in_mid_gap_eV": 1.93, "growth_for_these_energies": {"favours_the_defect": "most", "chemical_potentials_from_elements_at_0_K_eV": {"H": -0.71}, "in_equilibrium_with": ["H₂ gas at 1000 K and 1 bar"]}}, "ground_state": {"method": "r²SCAN", "program": "our DFT code", "energy_above_hull_meV_per_atom": 0, "magnetic_order": "none"}, "notes_on_the_results": {"notes": ["Aligned by the mean electrostatic potential, HSE06's valence-band top lies 0.30 eV below r²SCAN's, and its conduction-band bottom 0.08 eV above r²SCAN's, whose gap is 2.01 eV with the supercell's settings. These values leave out spin–orbit coupling, which narrows the ground state's gap by 0.23 eV. Unless it is said below, a deep level stays put while those edges move, so its depth changes by that edge's shift.", "The level (+1/−1) is where those two charges cross, but the charge 0 may be stable between them, since the search for a trapped hole found only one that has at most a quarter of its orbital on any one atom, and whose depth this method can't give. The charge of +1 may not be stable at all, since the state at a charge of 0 may lie lower.", "At a charge of +1, it has 1 O at 0.99 Å. At a charge of −1, it has 4 Ag at 2.20 to 2.47 Å and 1 La at 2.33 Å.", "Much of the conduction-band bottom lies on La, whose 4f levels r²SCAN misplaces, so the defect's levels are less sure than usual.", "These further numbers aren't settled. A state at a charge of 0 isn't counted, since a carrier might trap itself more deeply. If it is counted, then by r²SCAN's own states, at +1, 0 and −1, the metastable (0/−1) lies 0.70 eV above the valence-band top. At a charge of 0 the search for a trapped hole found one that is bound by 0.69 eV, but only 15% of it lies on its leading atom. The distortion that traps the hole costs 0.48 eV, so that its light would peak at 1.23 eV."]}, "run_times": {"this_property": ["Our DFT code, r²SCAN single point (8 atoms, 64 k-points): 4 s on 4 vCPUs (AMD EPYC).", "Our DFT code, HSE06 single point with band energies (8 atoms, 64 k-points, bands at 2 k-points): 66 s on 16 vCPUs (Intel Xeon).", "Our DFT code, r²SCAN single point with band energies (8 atoms, 147 k-points, bands at 4 k-points): 6 s on 4 vCPUs (AMD EPYC).", "Our DFT code, r²SCAN DFPT Γ-point phonons, permittivity and Born charges with their ground state (8 atoms, 100 k-points, further k-points of its own for the field's response): 32 s on 16 vCPUs (AMD EPYC).", "pydefect, finite-size charge corrections, 17 runs: 2 to 5 s each on 4 vCPUs, summing to 49 s.", "Its runs, timed or not, include those on the perfect crystal, and any on an element, but not those behind its hull of competing phases."]}}